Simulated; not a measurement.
{"material": "amorphous P₀.₉Nb₀.₁O₂.₅ on monolayer MoSe₂", "family": "amorphous insulators on monolayer channels", "design": {"channel": "MoSe2", "host": "P", "guest": "Nb", "share": 0.1, "nitrogen": 0}, "what": "one periodic stack of amorphous P₀.₉Nb₀.₁O₂.₅ and monolayer MoSe₂, with two interfaces", "formula": "Mo12Nb4H8O99P34Se24", "method": "A stack is periodic, with one perfect trigonal prismatic sheet of 12 formula units between the two faces of a film of the insulator. The film was melted and quenched alone by the learned potential PET-MAD, with every mass set to 25 u, and four hydrogens on each face, which extra anions balance (two H₂O in an oxide). Restraints kept it within 21 Å, the anions apart, and each hydrogen on an anion near its face. That potential, with D3's dispersion, laid the sheet on the film and set the stack's height. Then r²SCAN+rVV10 relaxed its atoms for up to about eight steps at Γ, and r²SCAN at one other k-point lined up the sheet and the film's middle by the potentials at their atoms. The insulator's edges are medians over 6 cells of the glass alone, which PET-MAD quenched and r²SCAN relaxed. They are from PBE0 with 1/ε∞ of exact exchange, in one snapshot of PET-MAD's zero-point and 300 K vibrations. The sheet is cut from the 2H crystal, as r²SCAN+rVV10 relaxes that. Its edges are the free sheet's in HSE06, each moved as spin–orbit coupling moves r²SCAN's. The code is our DFT code, but for the crystal, the spin–orbit shifts and the glass's ε∞, which are VASP's.", "check_against_measurements": {"summary": "This method failed its check, against 20 barriers for holes by photoemission on MoS₂ and WS₂ of one or more layers. A change of insulator was 1.31 eV off (root mean square), where 0.5 was allowed and predicting no change gives 1.28. The values were 1.0 eV off, and the worst, one each of TiO₂ and ZnO, 2.5 eV. Three changes of channel on silica were 0.95 eV off, against 0.57. Six conduction edges by internal photoemission were from 0.4 eV too low to 1.4 eV too high. These figures are from before hydrogen was tethered to the anions in the melt. The channel's gap, which the barrier for electrons subtracts, is unchecked, as are the density, the permittivity and the bonds.", "properties": {}}, "caveats": ["The barriers rest on the dipoles of the film's faces, which the potential and the assumed amount of hydrogen set, and the standard errors leave that out. The potential feels no long-range field, and nothing keeps a film unpolarised. So a stack's barriers are for the film's middle, between faces whose own can differ by 2 eV. An insulator that is grown on a sheet may meet it quite differently, and its screening of the sheet's gap isn't included.", "A stack has a gap if r²SCAN gives it over 0.3 eV at its one k-point. The others are averaged in, and the mean is unsound if they are the majority.", "By our own rule, a cell is partly crystallised if its cations' strongest Bragg peak is over half a perfect crystal's. Glassy ones have 0.15 to 0.4 of it, and some lie between.", "The hybrid's gaps of these glasses can miss those of real films by about 2 eV either way. Silica's is 9.9 eV against a measured 8.9 (Afanas'ev and Stesmans, 2000).", "The quick quench leaves defects in some films, such as molecules of water, or silicon with under four anions."], "this_stack": {"electron_barrier_ev": null, "hole_barrier_ev": null, "r2scan_gap_at_one_k_point_ev": 0.145}, "mean_of_all_stacks": {"electron_barrier_ev": null, "hole_barrier_ev": null, "percent_with_a_gap": 6.25}, "partly_crystallised": false, "strongest_bragg_peak_of_the_cations": 0.193, "closest_pair_across_without_hydrogen": {"atoms": "Se–O", "angstrom": 2.96}, "hydrogens_on_no_anion": 0, "oxygens_with_two_or_more_hydrogens": 0, "quench_ps": 15.3, "structure_from_learned_potential": {"lattice_angstrom": [[11.46, 0.0, 0.0], [-5.73, 9.924, 0.0], [0.0, 0.0, 28.092]], "sites_fractional": [["Mo", 0.1624, 0.6487, 0.0573], ["Se", 0.8303, 0.3149, 0.997], ["Se", 0.829, 0.314, 0.115], ["Mo", 0.3296, 0.9816, 0.0565], ["Se", 0.9976, 0.6495, 0.9974], ["Se", 0.9951, 0.6483, 0.1158], ["Mo", 0.1638, 0.1492, 0.0562], ["Se", 0.8298, 0.8139, 0.9973], ["Se", 0.8294, 0.8154, 0.1154], ["Mo", 0.3293, 0.4812, 0.0571], ["Se", 0.9974, 0.1492, 0.997], ["Se", 0.9961, 0.1481, 0.1151], ["Mo", 0.4956, 0.8145, 0.0554], ["Se", 0.1633, 0.483, 0.9983], ["Se", 0.1628, 0.4814, 0.1164], ["Mo", 0.497, 0.3144, 0.0564], ["Se", 0.1633, 0.9816, 0.9975], ["Se", 0.1628, 0.9823, 0.1154], ["Mo", 0.6639, 0.6477, 0.0566], ["Se", 0.3313, 0.316, 0.9975], ["Se", 0.33, 0.3151, 0.1152], ["Mo", 0.8305, 0.9814, 0.0559], ["Se", 0.4958, 0.6453, 0.9983], ["Se", 0.4963, 0.6499, 0.1151], ["Mo", 0.6626, 0.1475, 0.0557], ["Se", 0.3271, 0.8143, 0.9978], ["Se", 0.3311, 0.8159, 0.1153], ["Mo", 0.831, 0.482, 0.0559], ["Se", 0.4956, 0.1477, 0.9969], ["Se", 0.497, 0.1478, 0.1154], ["Mo", 0.9962, 0.8148, 0.0565], ["Se", 0.6634, 0.4811, 0.9976], ["Se", 0.6655, 0.481, 0.1145], ["Mo", 0.9969, 0.3153, 0.0564], ["Se", 0.6633, 0.9812, 0.9965], ["Se", 0.6633, 0.9805, 0.1136], ["O", 0.6474, 0.0272, 0.7456], ["P", 0.7264, 0.6851, 0.7763], ["P", 0.9861, 0.8616, 0.3495], ["O", 0.2643, 0.7386, 0.6328], ["O", 0.0086, 0.2754, 0.461], ["P", 0.8506, 0.2326, 0.4739], ["O", 0.7834, 0.6017, 0.7572], ["O", 0.9795, 0.8566, 0.6237], ["O", 0.4534, 0.7448, 0.8263], ["O", 0.8177, 0.5933, 0.6153], ["O", 0.6124, 0.6831, 0.7446], ["O", 0.3142, 0.9894, 0.4393], ["O", 0.7718, 0.7077, 0.5609], ["P", 0.157, 0.2567, 0.8704], ["O", 0.5107, 0.1171, 0.7041], ["O", 0.3216, 0.8427, 0.3726], ["O", 0.5829, 0.7509, 0.8977], ["O", 0.7895, 0.0839, 0.491], ["P", 0.7792, 0.0111, 0.5428], ["P", 0.5335, 0.2677, 0.6976], ["O", 0.3945, 0.7637, 0.4509], ["O", 0.7944, 0.6303, 0.892], ["O", 0.8252, 0.8333, 0.7815], ["O", 0.9758, 0.7675, 0.3086], ["P", 0.4615, 0.7683, 0.8833], ["O", 0.6618, 0.8326, 0.2591], ["O", 0.3355, 0.6358, 0.9027], ["O", 0.1727, 0.7506, 0.2223], ["P", 0.7643, 0.1112, 0.7832], ["O", 0.7088, 0.7846, 0.6563], ["O", 0.5402, 0.338, 0.3543], ["P", 0.9057, 0.7439, 0.5924], ["O", 0.6868, 0.1865, 0.3399], ["O", 0.9576, 0.7774, 0.396], ["P", 0.566, 0.3648, 0.4096], ["P", 0.2689, 0.0425, 0.3194], ["O", 0.6493, 0.6211, 0.8241], ["O", 0.5713, 0.5423, 0.199], ["O", 0.8477, 0.3348, 0.5031], ["O", 0.5106, 0.8275, 0.334], ["Nb", 0.618, 0.5254, 0.3318], ["O", 0.8866, 0.6446, 0.4717], ["O", 0.0312, 0.8667, 0.4794], ["O", 0.4603, 0.6047, 0.6763], ["O", 0.8471, 0.4072, 0.7118], ["O", 0.8021, 0.53, 0.3338], ["O", 0.5412, 0.0292, 0.407], ["O", 0.5966, 0.2785, 0.4382], ["O", 0.5052, 0.7219, 0.6016], ["P", 0.7943, 0.3332, 0.663], ["P", 0.6888, 0.5534, 0.5815], ["O", 0.3872, 0.0718, 0.3537], ["O", 0.7428, 0.1766, 0.6764], ["P", 0.3901, 0.9837, 0.3994], ["O", 0.2069, 0.2804, 0.8159], ["O", 0.3236, 0.4528, 0.214], ["O", 0.7628, 0.2432, 0.7917], ["O", 0.2878, 0.7344, 0.294], ["O", 0.4597, 0.8888, 0.8984], ["O", 0.4314, 0.8678, 0.5641], ["O", 0.6749, 0.7103, 0.3452], ["O", 0.3417, 0.152, 0.7958], ["O", 0.7289, 0.0056, 0.3783], ["O", 0.861, 0.9859, 0.203], ["O", 0.2427, 0.9243, 0.2852], ["P", 0.0298, 0.733, 0.5], ["O", 0.8972, 0.1262, 0.7675], ["Nb", 0.7035, 0.8804, 0.3273], ["O", 0.6057, 0.337, 0.7445], ["P", 0.3439, 0.8756, 0.6151], ["O", 0.0923, 0.7642, 0.8297], ["P", 0.6059, 0.0574, 0.695], ["O", 0.08, 0.0298, 0.8063], ["O", 0.5759, 0.5537, 0.6147], ["P", 0.6648, 0.5265, 0.8642], ["P", 0.8681, 0.6123, 0.2887], ["O", 0.541, 0.4515, 0.8914], ["O", 0.4068, 0.7058, 0.7421], ["O", 0.9525, 0.5832, 0.2568], ["P", 0.5791, 0.6803, 0.6394], ["O", 0.9998, 0.7259, 0.5547], ["O", 0.8387, 0.8866, 0.8752], ["O", 0.3802, 0.4703, 0.7549], ["P", 0.2907, 0.8357, 0.2554], ["O", 0.8845, 0.9752, 0.5439], ["O", 0.786, 0.2116, 0.4226], ["O", 0.6517, 0.3282, 0.6578], ["O", 0.2155, 0.3663, 0.4134], ["P", 0.0867, 0.6351, 0.8253], ["O", 0.8835, 0.381, 0.6227], ["P", 0.4412, 0.4427, 0.2282], ["P", 0.2251, 0.1461, 0.8178], ["O", 0.201, 0.5146, 0.474], ["Nb", 0.9004, 0.9961, 0.8264], ["P", 0.3524, 0.6333, 0.4716], ["O", 0.3774, 0.8915, 0.7793], ["P", 0.7615, 0.979, 0.2376], ["O", 0.0027, 0.1643, 0.8683], ["P", 0.4972, 0.784, 0.5532], ["O", 0.4202, 0.9222, 0.2324], ["O", 0.4342, 0.4963, 0.3641], ["O", 0.282, 0.1602, 0.2949], ["O", 0.4149, 0.34, 0.4289], ["O", 0.2149, 0.6399, 0.798], ["O", 0.0762, 0.5546, 0.8719], ["P", 0.8967, 0.7776, 0.448], ["O", 0.2092, 0.3734, 0.9023], ["P", 0.1082, 0.4083, 0.4333], ["O", 0.789, 0.8079, 0.4472], ["O", 0.7105, 0.4411, 0.8348], ["P", 0.6893, 0.1169, 0.3826], ["O", 0.2995, 0.614, 0.3662], ["O", 0.8144, 0.0452, 0.2878], ["O", 0.5392, 0.9351, 0.6661], ["O", 0.4236, 0.5547, 0.451], ["P", 0.3592, 0.7456, 0.3444], ["Nb", 0.7833, 0.4209, 0.7746], ["O", 0.4159, 0.2728, 0.6827], ["O", 0.4283, 0.2998, 0.2205], ["O", 0.628, 0.8554, 0.5262], ["O", 0.0451, 0.4551, 0.3999], ["P", 0.4554, 0.6005, 0.7327], ["O", 0.2186, 0.1566, 0.8767], ["O", 0.652, 0.5202, 0.4066], ["P", 0.3737, 0.4421, 0.411], ["O", 0.9663, 0.5264, 0.7956], ["O", 0.7289, 0.063, 0.5802], ["O", 0.7474, 0.6182, 0.2679], ["O", 0.4898, 0.4771, 0.2811], ["O", 0.6351, 0.4407, 0.5493], ["O", 0.9058, 0.9289, 0.3436], ["O", 0.3969, 0.6485, 0.5264], ["O", 0.1407, 0.7111, 0.4902], ["O", 0.1394, 0.97, 0.3534], ["P", 0.3619, 0.7599, 0.7868], ["O", 0.7304, 0.0206, 0.8275], ["O", 0.6753, 0.0376, 0.2163], ["H", 0.6526, 0.5802, 0.2192], ["H", 0.3712, 0.2372, 0.2458], ["H", 0.0802, 0.679, 0.2372], ["H", 0.5814, 0.998, 0.2279], ["H", 0.6763, 0.8187, 0.8883], ["H", 0.8215, 0.726, 0.8875], ["H", 0.1625, 0.587, 0.8881], ["H", 0.3227, 0.5443, 0.8978]]}, "structure_after_r2scan": {"lattice_angstrom": [[11.46, 0.0, 0.0], [-5.73, 9.924, 0.0], [0.0, 0.0, 28.092]], "sites_fractional": [["Mo", 0.155, 0.6119, 0.0552], ["Se", 0.8208, 0.2805, 0.9951], ["Se", 0.8198, 0.2798, 0.1138], ["Mo", 0.3243, 0.9502, 0.0544], ["Se", 0.99, 0.6157, 0.9953], ["Se", 0.9888, 0.615, 0.1142], ["Mo", 0.1556, 0.1119, 0.0539], ["Se", 0.8205, 0.7811, 0.9953], ["Se", 0.8192, 0.7804, 0.1138], ["Mo", 0.3238, 0.4501, 0.0543], ["Se", 0.9902, 0.1161, 0.9948], ["Se", 0.9902, 0.1152, 0.1137], ["Mo", 0.4845, 0.7801, 0.0529], ["Se", 0.1539, 0.4473, 0.9958], ["Se", 0.1556, 0.446, 0.1144], ["Mo", 0.4854, 0.28, 0.0542], ["Se", 0.1546, 0.9458, 0.9949], ["Se", 0.155, 0.9468, 0.1137], ["Mo", 0.6548, 0.6104, 0.0541], ["Se", 0.3212, 0.2813, 0.9947], ["Se", 0.3202, 0.2812, 0.1134], ["Mo", 0.8252, 0.9508, 0.0543], ["Se", 0.4889, 0.6129, 0.9946], ["Se", 0.4893, 0.6164, 0.1127], ["Mo", 0.6546, 0.1108, 0.0543], ["Se", 0.3177, 0.7806, 0.9952], ["Se", 0.3225, 0.7817, 0.1138], ["Mo", 0.8247, 0.4499, 0.0542], ["Se", 0.4892, 0.1145, 0.9947], ["Se", 0.4895, 0.1151, 0.1139], ["Mo", 0.9853, 0.7805, 0.0545], ["Se", 0.6554, 0.4452, 0.9949], ["Se", 0.6553, 0.445, 0.1131], ["Mo", 0.9858, 0.2806, 0.0546], ["Se", 0.6559, 0.9472, 0.9945], ["Se", 0.6543, 0.9439, 0.1126], ["O", 0.6507, 0.0333, 0.7477], ["P", 0.7288, 0.6962, 0.7752], ["P", 0.9943, 0.8843, 0.3519], ["O", 0.2657, 0.7536, 0.6384], ["O", 0.0079, 0.2901, 0.4616], ["P", 0.851, 0.2458, 0.4767], ["O", 0.7797, 0.6072, 0.7557], ["O", 0.9724, 0.8521, 0.6234], ["O", 0.4573, 0.7554, 0.8228], ["O", 0.8041, 0.5895, 0.6135], ["O", 0.6167, 0.6992, 0.7437], ["O", 0.3115, 0.0044, 0.4402], ["O", 0.7716, 0.7099, 0.5573], ["P", 0.1726, 0.2625, 0.8682], ["O", 0.5115, 0.1179, 0.7048], ["O", 0.3192, 0.8573, 0.3742], ["O", 0.5847, 0.7646, 0.8954], ["O", 0.7931, 0.0972, 0.4937], ["P", 0.7748, 0.0224, 0.546], ["P", 0.5315, 0.2668, 0.6982], ["O", 0.4012, 0.7813, 0.4523], ["O", 0.7974, 0.6406, 0.8909], ["O", 0.8317, 0.843, 0.7805], ["O", 0.9831, 0.7859, 0.3124], ["P", 0.4607, 0.776, 0.88], ["O", 0.6503, 0.834, 0.2641], ["O", 0.3382, 0.6399, 0.8987], ["O", 0.1715, 0.7561, 0.2262], ["P", 0.7692, 0.1206, 0.7848], ["O", 0.7063, 0.7773, 0.6525], ["O", 0.5405, 0.3531, 0.3542], ["P", 0.899, 0.7403, 0.5918], ["O", 0.6859, 0.1984, 0.3427], ["O", 0.9777, 0.8087, 0.3997], ["P", 0.5576, 0.3753, 0.4099], ["P", 0.2773, 0.0589, 0.3186], ["O", 0.6529, 0.6344, 0.8233], ["O", 0.6045, 0.5631, 0.1988], ["O", 0.8498, 0.3472, 0.5069], ["O", 0.5113, 0.8402, 0.3407], ["Nb", 0.6198, 0.5411, 0.3331], ["O", 0.8991, 0.6582, 0.4705], ["O", 0.0331, 0.8791, 0.4858], ["O", 0.4622, 0.5972, 0.6755], ["O", 0.8478, 0.4185, 0.7112], ["O", 0.8077, 0.5521, 0.3412], ["O", 0.5392, 0.04, 0.4092], ["O", 0.5839, 0.2853, 0.4382], ["O", 0.4966, 0.7264, 0.6032], ["P", 0.7936, 0.3386, 0.6634], ["P", 0.6825, 0.5546, 0.5762], ["O", 0.3911, 0.0879, 0.355], ["O", 0.7472, 0.185, 0.6794], ["P", 0.3892, 0.9987, 0.4009], ["O", 0.2247, 0.277, 0.8143], ["O", 0.3542, 0.4692, 0.2054], ["O", 0.7686, 0.2539, 0.7913], ["O", 0.2958, 0.746, 0.2963], ["O", 0.4501, 0.8921, 0.895], ["O", 0.4234, 0.8718, 0.5661], ["O", 0.6732, 0.7234, 0.3496], ["O", 0.3473, 0.1345, 0.7998], ["O", 0.7328, 0.0227, 0.3818], ["O", 0.8471, 0.9687, 0.2052], ["O", 0.245, 0.9303, 0.2895], ["P", 0.0364, 0.7441, 0.5021], ["O", 0.9011, 0.1338, 0.7683], ["Nb", 0.7035, 0.8938, 0.3314], ["O", 0.6049, 0.338, 0.7448], ["P", 0.35, 0.8894, 0.6199], ["O", 0.1019, 0.7689, 0.8345], ["P", 0.6104, 0.0617, 0.6969], ["O", 0.0859, 0.027, 0.8084], ["O", 0.5647, 0.554, 0.607], ["P", 0.6662, 0.5388, 0.8634], ["P", 0.8757, 0.6288, 0.2956], ["O", 0.5426, 0.4669, 0.891], ["O", 0.3957, 0.692, 0.7398], ["O", 0.9573, 0.5928, 0.265], ["P", 0.5738, 0.677, 0.6365], ["O", 0.9957, 0.7191, 0.556], ["O", 0.8416, 0.8976, 0.8746], ["O", 0.4004, 0.4721, 0.7558], ["P", 0.292, 0.8444, 0.2579], ["O", 0.8789, 0.9853, 0.5493], ["O", 0.7803, 0.2248, 0.4266], ["O", 0.6488, 0.328, 0.6581], ["O", 0.2093, 0.3812, 0.4113], ["P", 0.089, 0.6375, 0.8269], ["O", 0.8808, 0.3852, 0.6227], ["P", 0.4691, 0.4615, 0.225], ["P", 0.2334, 0.1382, 0.8197], ["O", 0.2001, 0.5313, 0.4727], ["Nb", 0.9094, 0.0067, 0.8257], ["P", 0.353, 0.6474, 0.4708], ["O", 0.3718, 0.8864, 0.7708], ["P", 0.7518, 0.9738, 0.2391], ["O", 0.0175, 0.175, 0.8657], ["P", 0.4917, 0.791, 0.5546], ["O", 0.4179, 0.9326, 0.233], ["O", 0.4281, 0.5071, 0.3614], ["O", 0.2987, 0.1737, 0.2902], ["O", 0.4039, 0.3487, 0.4265], ["O", 0.2148, 0.6403, 0.7986], ["O", 0.0756, 0.5492, 0.8715], ["P", 0.9062, 0.794, 0.4508], ["O", 0.2276, 0.3836, 0.8978], ["P", 0.1041, 0.4233, 0.4331], ["O", 0.7945, 0.8182, 0.4493], ["O", 0.7087, 0.4506, 0.8342], ["P", 0.6879, 0.1302, 0.3858], ["O", 0.2947, 0.6274, 0.3706], ["O", 0.8096, 0.05, 0.2877], ["O", 0.548, 0.9398, 0.6676], ["O", 0.4202, 0.5667, 0.4489], ["P", 0.3589, 0.7588, 0.3483], ["Nb", 0.7834, 0.4304, 0.7742], ["O", 0.4126, 0.2699, 0.6836], ["O", 0.4598, 0.32, 0.2186], ["O", 0.6251, 0.8659, 0.5292], ["O", 0.0359, 0.4675, 0.401], ["P", 0.4608, 0.6004, 0.732], ["O", 0.2264, 0.1575, 0.8782], ["O", 0.6422, 0.5302, 0.4091], ["P", 0.3676, 0.4545, 0.4086], ["O", 0.966, 0.5362, 0.7962], ["O", 0.7222, 0.0771, 0.5816], ["O", 0.7559, 0.634, 0.2732], ["O", 0.4986, 0.4929, 0.2792], ["O", 0.6326, 0.4434, 0.5436], ["O", 0.9057, 0.9427, 0.3464], ["O", 0.3954, 0.6569, 0.5259], ["O", 0.1533, 0.7322, 0.4924], ["O", 0.1449, 0.9996, 0.3515], ["P", 0.3588, 0.7583, 0.7831], ["O", 0.7371, 0.0337, 0.8296], ["O", 0.6703, 0.0339, 0.2151], ["H", 0.6807, 0.6029, 0.2215], ["H", 0.3979, 0.255, 0.2424], ["H", 0.0814, 0.6852, 0.2429], ["H", 0.577, 0.0012, 0.2266], ["H", 0.6777, 0.8332, 0.886], ["H", 0.8231, 0.7363, 0.8878], ["H", 0.1621, 0.5793, 0.8874], ["H", 0.3311, 0.5505, 0.8936]]}, "definitions": "The barrier for holes is the channel's valence edge less the insulator's, and that for electrons is the insulator's conduction edge less the channel's. By our own rule, the glass's valence edge passes over one filled level for every 20 anions, which in oxides usually puts it 0.2 to 0.7 eV under the highest, and with nitrogen can put it further. Its conduction edge passes over up to as many empty levels that are spread over fewer than ten atoms.", "notes_on_the_results": {"why_null": "Most of this design's stacks have no gap, so charge can cross their interfaces and pin the line-up. The mean barriers are left null, as are those of each stack with no gap."}, "run_times": ["r²SCAN and HSE06 on the channel in our DFT code, 2 runs (3 to 12 atoms): 10 to 58 s each on 16 vCPUs (AMD EPYC).", "melt, quench and vibrations of the glass with PET-MAD, 6 runs (105 atoms): 2,076 to 3,043 s each on 4 vCPUs (AMD EPYC).", "r²SCAN relaxation of the glass in our DFT code, 6 runs (105 atoms): 503 to 1,063 s each on 16 vCPUs (AMD EPYC, Intel Xeon).", "levels of the glass in our DFT code, once with HSE06 and twice with dielectric-dependent PBE0, 6 runs (105 atoms): 266 to 417 s each on 16 vCPUs (AMD EPYC, Intel Xeon).", "melt and quench of the film with PET-MAD, 16 runs (145 atoms): 1,840 to 4,997 s each on 4 vCPUs (AMD EPYC).", "relaxation of the sheet on the film with PET-MAD and D3, 16 runs (181 atoms): 551 to 871 s each on 4 vCPUs (AMD EPYC).", "r²SCAN+rVV10 relaxation of the stack in our DFT code, 16 runs (181 atoms): 89 to 230 s each on 16 vCPUs (AMD EPYC, Intel Xeon)."]}